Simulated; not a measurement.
{"material": "P-6m2 TaN(11-20) on Fm-3m CoSi₂(111)", "family": "joints between two conductors", "design": {"substrate": "CoSi2", "film": "TaN P-6m2", "fit": 1}, "method": "One abrupt interface between two stoichiometric slabs in vacuum, at 0 K, with the film strained to the substrate. Indices are on the axes of each space group's standard setting. Each crystal was relaxed beforehand in r²SCAN+rVV10 in VASP. The learned potential PET-MAD ranked its faces and endings, and with D3 chose the arrangement, and but for magnetic metals and some other magnets set the film's thinning and inner displacements and each slab's far face, which DFT holds as they are. r²SCAN+rVV10 in our DFT code (PAW, 480 eV, dipole correction) relaxed up to 6 Å on each side of the interface, and the same atoms of each slab alone, for up to three pairs of endings. The values are those of the pair with the highest work of separation less the cost of its two cuts, which is the potential's less what the bare slabs gain in DFT.", "check_against_measurements": {"summary": "The works were compared with published values for 30 pairs. The 6 pairs of solid elements, whose values rest on estimated surface energies, were 0.27 J/m² off (root mean square), but the 24 of a metal on a carbide, nitride or boride, mostly measured as liquid drops and then raised by 28% (the median by which the solid metals' calculated surface energies exceed their liquids' measured surface tensions), were 1.3 J/m² too high on average, and their differences hardly beat predicting none (1.15 against 1.26 J/m²). The work functions of 41 faces, nearly all of elements, were 0.31 eV off, and 0.11 eV too low on average. Works between other compounds, and the distance, are unchecked. About a fifth of the library was added after this comparison: most of its magnets, ordered alloys and semimetals, every crystal of over 24 atoms, and those with Pr, Nd or a noble gas.", "properties": {"work of separation": {"bar": "missed, with an error in a change of 1.18 J/m², against a bar of 0.45 and 1.44 for predicting no change", "least_change_taken_as_resolved": "1.45 J/m²"}, "contact potential": {"bar": "missed, with an error in a change of 0.41 eV, against a bar of 0.30 and 0.82 for predicting no change", "least_change_taken_as_resolved": "0.45 eV"}}}, "warnings": ["Nothing tests how far the two crystals would react in time, or whether this interface could be grown. Other faces, endings or oxygen contents can give very different values."], "substrate": {"formula": "CoSi2", "space_group": "Fm-3m", "lattice_lengths_A": [5.308, 5.308, 5.308], "face": "(111)", "cells_in_the_ending": 1, "outer_planes_before_relaxing": "Si, Co at 0.8 Å, Si at 1.5 Å", "on_the_relaxed_bare_face": "each element's outermost atom lies at a depth of 0.0 Å for Si and 0.7 Å for Co", "bare_work_function_eV": 5.23}, "film": {"formula": "TaN", "space_group": "P-6m2", "lattice_lengths_A": [2.931, 2.931, 2.881], "face": "(11-20)", "cells_in_the_ending": 1, "outer_planes_before_relaxing": "TaN, TaN at 1.5 Å, TaN at 2.9 Å", "on_the_relaxed_bare_face": "each element's outermost atom lies at a depth of 0.0 Å for Ta and 0.1 Å for N", "note": "The lattice lengths are the unstrained crystal's, and the bare levels the strained film's.", "bare_work_function_eV": 4.63}, "fit": "6 cells of TaN(11-20) on 7 of CoSi₂(111), with [1-103] along [2-31], in 85.4 Å² and 180 atoms; the film is strained by −0.5% and −2.2% in the plane and +0.8% along its normal", "values": {"work_of_separation_J_per_m2": 3.13, "shortest_distance_across_A": 1.83, "contact_potential_eV": -0.6}, "standard_errors": {}, "definitions": {"work_of_separation_J_per_m2": "The energy to part the interface into two relaxed slabs, with the film still strained.", "shortest_distance_across_A": "The shortest distance between an atom of the substrate and one of the film.", "contact_potential_eV": "The film's work function less the substrate's, on the bare faces that join."}, "search": ["the learned potential PET-MAD, with D3's dispersion, relaxed 32 placings, and has a work of separation of 3.39 J/m² for this one", "CoSi₂ ends, before relaxing and in one cell of its face, in Si, Co at 0.8 Å, Si at 1.5 Å", "TaN ends, before relaxing and in one cell of its face, in TaN, TaN at 1.5 Å, TaN at 2.9 Å"], "other_endings": [], "bonding": "shortest distance across 1.83 Å (N–Si, the film's atom first); contacts within 1.17 times their covalent radii and 0.7 Å of both atoms' shortest: N–Si 3.5 per nm² at 1.83–1.87 Å, N–Co 1.2 per nm² at 2.04 Å, Ta–Si 11.7 per nm² at 2.42–3.24 Å, Ta–Co 7.0 per nm² at 2.56–3.11 Å", "structure": {"cell_A": [[-1.877, 9.751, 0.0], [-7.507, -6.501, 0.0], [0.0, 0.0, 35.84]], "symbols": "Si Co Si Si Co Si Si Co Si Si Co Si Si Co Si Si Co Si Si Co Si Si Co Si Si Co Si Si Co Si Si Co Si Si Co Si Si Co Si Si Co Si Si Co Si Si Co Si Si Co Si Si Co Si Si Co Si Si Co Si Si Co Si Si Co Si Si Co Si Si Co Si Si Co Si Si Co Si Si Co Si Si Co Si Ta N Ta N Ta N Ta N Ta N Ta N Ta N Ta N Ta N Ta N Ta N Ta N Ta N Ta N Ta N Ta N Ta N Ta N Ta N Ta N Ta N Ta N Ta N Ta N Ta N Ta N Ta N Ta N Ta N Ta N Ta N Ta N Ta N Ta N Ta N Ta N Ta N Ta N Ta N Ta N Ta N Ta N Ta N Ta N Ta N Ta N Ta N Ta N", "substrate_atoms": 84, "positions_from_the_learned_potential_A": [[-5.64, -1.08, 6.64], [-5.63, -3.25, 7.26], [-3.76, -2.17, 8.04], [-5.63, -3.25, 9.56], [-3.76, -2.17, 10.34], [-5.63, -1.08, 11.1], [-3.75, -2.18, 12.64], [-5.6, -1.08, 13.49], [-5.59, -3.28, 14.17], [-5.36, -1.21, 15.82], [-5.55, -3.39, 16.49], [-3.56, -2.33, 17.46], [-7.51, 2.17, 6.64], [-7.51, -0.0, 7.26], [-5.63, 1.08, 8.04], [-7.51, 0.0, 9.56], [-5.64, 1.08, 10.34], [-7.51, 2.17, 11.1], [-5.65, 1.09, 12.63], [-7.55, 2.22, 13.45], [-7.54, 0.01, 13.95], [-7.4, 2.11, 15.67], [-7.31, -0.11, 16.16], [-5.69, 0.92, 17.23], [-3.76, 2.17, 6.64], [-3.76, -0.0, 7.26], [-1.88, 1.08, 8.04], [-3.76, 0.0, 9.56], [-1.88, 1.08, 10.34], [-3.76, 2.17, 11.1], [-1.89, 1.08, 12.62], [-3.79, 2.13, 13.43], [-3.73, 0.0, 14.28], [-3.79, 2.14, 15.72], [-3.58, 0.04, 16.78], [-1.85, 1.56, 17.21], [-5.64, 5.42, 6.64], [-5.63, 3.25, 7.26], [-3.76, 4.33, 8.04], [-5.63, 3.25, 9.56], [-3.76, 4.33, 10.34], [-5.63, 5.42, 11.1], [-3.79, 4.3, 12.61], [-5.61, 5.39, 13.41], [-5.62, 3.25, 14.21], [-5.55, 5.36, 15.72], [-5.62, 3.18, 16.62], [-3.66, 4.41, 17.17], [-7.51, -4.33, 6.64], [-0.0, -0.0, 7.26], [-7.51, 4.33, 8.04], [-0.0, 0.0, 9.56], [-7.51, 4.33, 10.34], [-7.51, -4.33, 11.1], [-7.49, 4.35, 12.62], [-7.51, -4.37, 13.45], [-0.04, -0.02, 14.23], [-7.47, -4.42, 15.7], [-0.26, -0.08, 16.99], [-7.64, 4.17, 17.08], [-1.88, 5.42, 6.64], [-1.88, 3.25, 7.26], [-7.51, -2.17, 8.04], [-1.88, 3.25, 9.56], [-7.51, -2.17, 10.34], [-1.88, 5.42, 11.1], [-7.46, -2.19, 12.63], [-1.89, 5.42, 13.26], [-1.9, 3.26, 13.95], [-1.83, 5.43, 15.46], [-1.88, 3.36, 16.13], [-7.48, -2.25, 16.85], [-1.88, -1.08, 6.64], [-3.76, 6.5, 7.26], [-1.88, 7.58, 8.04], [-3.76, 6.5, 9.56], [-1.88, 7.58, 10.34], [-1.88, -1.08, 11.1], [-1.9, 7.63, 12.61], [-1.89, -1.06, 13.42], [-3.75, 6.49, 14.1], [-1.89, -1.11, 15.67], [-3.67, 6.5, 16.37], [-1.67, 7.37, 16.77], [-0.41, 1.71, 29.2], [-5.86, -4.91, 29.14], [-6.13, -3.25, 27.84], [-0.18, 0.01, 27.82], [-0.49, 1.63, 26.32], [-5.81, -4.86, 26.31], [-6.12, -3.24, 24.86], [-0.19, 0.0, 24.85], [-0.5, 1.63, 23.37], [-5.81, -4.87, 23.38], [-6.13, -3.25, 21.91], [-0.18, 0.02, 21.92], [-0.49, 1.62, 20.39], [-5.79, -4.83, 20.4], [-6.07, -3.14, 18.97], [-0.25, -0.04, 19.07], [-4.17, -1.54, 29.2], [-2.11, -1.66, 29.14], [-2.38, 0.0, 27.84], [-3.93, -3.24, 27.82], [-4.24, -1.62, 26.32], [-2.06, -1.61, 26.31], [-2.37, 0.01, 24.86], [-3.94, -3.25, 24.85], [-4.25, -1.62, 23.39], [-2.06, -1.62, 23.39], [-2.37, 0.01, 21.93], [-3.93, -3.25, 21.94], [-4.27, -1.61, 20.48], [-2.07, -1.63, 20.49], [-2.37, -0.07, 19.03], [-3.91, -3.21, 19.07], [-7.92, 2.79, 29.2], [-5.86, 2.67, 29.14], [-6.13, 4.33, 27.84], [-7.68, 1.1, 27.82], [-8.0, 2.72, 26.32], [-5.81, 2.72, 26.31], [-6.12, 4.34, 24.86], [-7.69, 1.09, 24.85], [-8.0, 2.72, 23.38], [-5.81, 2.72, 23.37], [-6.12, 4.35, 21.9], [-7.68, 1.1, 21.95], [-7.98, 2.74, 20.42], [-5.77, 2.76, 20.38], [-6.04, 4.42, 18.97], [-7.75, 1.12, 19.21], [-4.17, 6.04, 29.2], [-2.11, 5.92, 29.14], [-2.38, 7.58, 27.84], [-3.93, 4.35, 27.82], [-4.24, 5.97, 26.32], [-2.06, 5.97, 26.31], [-2.37, 7.59, 24.86], [-3.94, 4.34, 24.85], [-4.25, 5.96, 23.38], [-2.06, 5.96, 23.39], [-2.36, 7.59, 21.94], [-3.92, 4.33, 21.9], [-4.22, 5.96, 20.45], [-2.04, 5.95, 20.41], [-2.34, 7.66, 19.08], [-3.87, 4.32, 18.99], [-6.04, 0.63, 29.2], [-3.99, 0.5, 29.14], [-4.26, 2.17, 27.84], [-5.81, -1.07, 27.82], [-6.12, 0.55, 26.32], [-3.93, 0.55, 26.31], [-4.25, 2.17, 24.86], [-5.82, -1.08, 24.85], [-6.12, 0.55, 23.38], [-3.94, 0.55, 23.38], [-4.24, 2.18, 21.88], [-5.82, -1.07, 21.96], [-6.12, 0.57, 20.42], [-3.93, 0.55, 20.42], [-4.2, 2.17, 18.9], [-5.86, -1.11, 19.2], [-2.29, 3.88, 29.2], [-7.74, -2.75, 29.14], [-8.01, -1.08, 27.84], [-2.05, 2.18, 27.82], [-2.37, 3.8, 26.32], [-7.68, -2.7, 26.31], [-8.0, -1.08, 24.86], [-2.06, 2.17, 24.85], [-2.37, 3.79, 23.36], [-7.69, -2.71, 23.38], [-8.0, -1.08, 21.91], [-2.06, 2.17, 21.9], [-2.35, 3.78, 20.37], [-7.7, -2.69, 20.39], [-7.91, -0.92, 18.97], [-2.05, 2.06, 19.0]], "relaxed_positions_A": [[-5.64, -1.08, 6.64], [-5.63, -3.25, 7.26], [-3.76, -2.17, 8.04], [-5.63, -3.25, 9.56], [-3.76, -2.17, 10.34], [-5.63, -1.08, 11.1], [-3.78, -2.16, 12.65], [-5.63, -1.07, 13.57], [-5.62, -3.28, 14.17], [-5.3, -1.24, 15.87], [-5.51, -3.44, 16.48], [-3.57, -2.34, 17.46], [-7.51, 2.17, 6.64], [-7.51, -0.0, 7.26], [-5.63, 1.08, 8.04], [-7.51, 0.0, 9.56], [-5.64, 1.08, 10.34], [-7.51, 2.17, 11.1], [-5.65, 1.09, 12.63], [-7.54, 2.23, 13.44], [-7.57, 0.03, 13.93], [-7.37, 2.11, 15.68], [-7.25, -0.15, 16.12], [-5.68, 0.9, 17.32], [-3.76, 2.17, 6.64], [-3.76, -0.0, 7.26], [-1.88, 1.08, 8.04], [-3.76, 0.0, 9.56], [-1.88, 1.08, 10.34], [-3.76, 2.17, 11.1], [-1.9, 1.07, 12.62], [-3.79, 2.13, 13.41], [-3.73, 0.01, 14.28], [-3.76, 2.14, 15.71], [-3.54, 0.02, 16.79], [-1.83, 1.56, 17.24], [-5.64, 5.42, 6.64], [-5.63, 3.25, 7.26], [-3.76, 4.33, 8.04], [-5.63, 3.25, 9.56], [-3.76, 4.33, 10.34], [-5.63, 5.42, 11.1], [-3.79, 4.3, 12.61], [-5.63, 5.4, 13.44], [-5.61, 3.25, 14.22], [-5.49, 5.36, 15.75], [-5.57, 3.17, 16.65], [-3.64, 4.39, 17.19], [-7.51, -4.33, 6.64], [-0.0, -0.0, 7.26], [-7.51, 4.33, 8.04], [-0.0, 0.0, 9.56], [-7.51, 4.33, 10.34], [-7.51, -4.33, 11.1], [-7.5, 4.36, 12.62], [-7.51, -4.38, 13.47], [-0.03, -0.03, 14.23], [-7.46, -4.46, 15.74], [-0.26, -0.13, 17.04], [-7.63, 4.13, 17.14], [-1.88, 5.42, 6.64], [-1.88, 3.25, 7.26], [-7.51, -2.17, 8.04], [-1.88, 3.25, 9.56], [-7.51, -2.17, 10.34], [-1.88, 5.42, 11.1], [-7.48, -2.2, 12.62], [-1.91, 5.44, 13.28], [-1.92, 3.27, 13.96], [-1.8, 5.41, 15.49], [-1.86, 3.35, 16.15], [-7.44, -2.28, 16.86], [-1.88, -1.08, 6.64], [-3.76, 6.5, 7.26], [-1.88, 7.58, 8.04], [-3.76, 6.5, 9.56], [-1.88, 7.58, 10.34], [-1.88, -1.08, 11.1], [-1.91, 7.64, 12.6], [-1.9, -1.06, 13.42], [-3.76, 6.5, 14.13], [-1.87, -1.12, 15.66], [-3.62, 6.52, 16.42], [-1.58, 7.32, 16.83], [-0.37, 1.75, 29.24], [-5.82, -4.88, 29.19], [-6.09, -3.21, 27.89], [-0.13, 0.05, 27.87], [-0.45, 1.67, 26.37], [-5.76, -4.82, 26.35], [-6.08, -3.2, 24.91], [-0.14, 0.04, 24.9], [-0.46, 1.67, 23.41], [-5.77, -4.83, 23.42], [-6.09, -3.21, 21.95], [-0.13, 0.06, 21.94], [-0.47, 1.65, 20.42], [-5.77, -4.8, 20.44], [-6.08, -3.13, 19.01], [-0.23, -0.02, 19.08], [-4.12, -1.5, 29.24], [-2.07, -1.63, 29.19], [-2.33, 0.04, 27.89], [-3.88, -3.2, 27.87], [-4.2, -1.58, 26.37], [-2.01, -1.57, 26.35], [-2.33, 0.05, 24.91], [-3.89, -3.21, 24.9], [-4.21, -1.58, 23.43], [-2.02, -1.58, 23.43], [-2.33, 0.04, 21.96], [-3.89, -3.21, 21.96], [-4.25, -1.59, 20.49], [-2.04, -1.62, 20.53], [-2.36, -0.07, 19.06], [-3.92, -3.17, 19.09], [-7.88, 2.83, 29.24], [-5.82, 2.71, 29.19], [-6.09, 4.37, 27.89], [-7.64, 1.14, 27.87], [-7.95, 2.76, 26.37], [-5.76, 2.76, 26.35], [-6.08, 4.38, 24.91], [-7.65, 1.13, 24.9], [-7.96, 2.76, 23.41], [-5.76, 2.76, 23.41], [-6.08, 4.38, 21.94], [-7.63, 1.14, 21.96], [-7.94, 2.77, 20.43], [-5.75, 2.78, 20.4], [-6.02, 4.45, 18.99], [-7.72, 1.14, 19.23], [-4.12, 6.08, 29.24], [-2.07, 5.96, 29.19], [-2.33, 7.62, 27.89], [-3.88, 4.39, 27.87], [-4.2, 6.01, 26.37], [-2.01, 6.01, 26.35], [-2.33, 7.63, 24.91], [-3.89, 4.38, 24.9], [-4.21, 6.0, 23.42], [-2.01, 6.0, 23.43], [-2.32, 7.63, 21.97], [-3.87, 4.38, 21.92], [-4.2, 6.0, 20.47], [-2.02, 5.98, 20.46], [-2.3, 7.69, 19.12], [-3.85, 4.35, 19.01], [-6.0, 0.66, 29.24], [-3.94, 0.54, 29.19], [-4.21, 2.21, 27.89], [-5.76, -1.03, 27.87], [-6.08, 0.59, 26.37], [-3.89, 0.59, 26.35], [-4.2, 2.21, 24.91], [-5.77, -1.04, 24.9], [-6.08, 0.59, 23.42], [-3.89, 0.59, 23.42], [-4.2, 2.21, 21.92], [-5.78, -1.03, 21.97], [-6.09, 0.6, 20.42], [-3.91, 0.57, 20.46], [-4.18, 2.19, 18.92], [-5.84, -1.11, 19.22], [-2.25, 3.91, 29.24], [-7.7, -2.71, 29.19], [-7.96, -1.04, 27.89], [-2.01, 2.22, 27.87], [-2.32, 3.84, 26.37], [-7.64, -2.66, 26.35], [-7.96, -1.04, 24.91], [-2.02, 2.21, 24.9], [-2.33, 3.83, 23.4], [-7.65, -2.67, 23.42], [-7.97, -1.04, 21.95], [-2.01, 2.21, 21.92], [-2.33, 3.82, 20.41], [-7.67, -2.66, 20.44], [-7.89, -0.92, 18.98], [-2.03, 2.05, 19.03]], "largest_force_eV_per_A": 0.076}, "run_times": ["structure search with the learned potential PET-MAD and D3 (180 atoms): 256 s on 16 vCPUs (Intel Xeon).", "r²SCAN+rVV10 relaxation of a slab in our DFT code, 3 runs (84 to 180 atoms): 39 to 466 s each on 16 vCPUs (AMD EPYC, Intel Xeon).", "r²SCAN+rVV10 single point of a slab in our DFT code, 3 runs (84 to 180 atoms): 44 to 1,140 s each on 16 vCPUs (Intel Xeon)."]}